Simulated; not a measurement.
{"formula": "Ca4Al6O13", "space_group": "I-43m", "property": "quasiparticle band gap", "method": {"name": "G₀W₀ from r²SCAN, without phonons or spin–orbit coupling", "program": "dft", "known_error": "In our tests on 25 oxides such as SnO₂, CaO and LaAlO₃, G₀W₀ from r²SCAN missed 12 measured band gaps by 0.4 eV on average, either way, and lay 0.3 above 13 edges of absorption."}, "notes": ["Excitons absorb light below this gap: by some tens of meV in a covalent semiconductor, by up to several tenths of an eV in an oxide, and by 1 to 4 eV where molecular ions or separate groups, such as NO₂⁻ or VO₄³⁻, hold them.", "The DFT code gives the quasiparticle levels, and our own scripts extrapolate them in plane waves and k-points and interpolate them onto a denser mesh of k-points."], "caution": "Some of these results are doubtful; see the notes after them.", "structure": {"cell": {"a": 8.795}, "sites": [["Ca", "8c", 0.1538, 0.1538, 0.1538], ["Al", "12d", 0.25, 0.5, 0], ["O", "2a", 0, 0, 0], ["O", "24g", 0.1397, 0.1397, 0.4101]], "relaxed_in": "r²SCAN", "starting_structure": "a calculated one from the Materials Project"}, "values": {"band_gap_eV": 6.75, "gap_type": "direct, or nearly so", "valence_top_at": "Γ", "conduction_bottom_at": "Γ", "least_direct_gap_eV": 6.75, "numerical_error_eV": 0.09, "quasiparticle_weight_at_valence_top": 0.77, "quasiparticle_weight_at_conduction_bottom": 0.87, "gap_between_the_same_states_in_r²SCAN_eV": 4.53, "gap_between_the_same_states_with_bare_exchange_eV": 13.3}, "ground_state": {"method": "r²SCAN", "program": "dft", "energy_above_hull_meV_per_atom": 38, "band_gap_eV": 4.51, "magnetic_order": "none"}, "notes_on_the_results": {"notes": ["Other k-points, in another valley or along a flat band, lie so near an edge in energy that whether the gap is direct is too close to tell. Taken at face value, the valence band is about as high at H as at Γ.", "In r²SCAN the valence-band top is at H, where G₀W₀'s band is too near its own top to tell which is higher.", "On 16 k-points, with the screening and the empty bands cut off at 100 eV, G₀W₀'s gap is an unconverged 6.20 eV. Extrapolating the mesh, from 8 and 16 points, changes that by −0.01 eV. Extrapolating the basis, by runs with harder PAW files and cutoffs of up to 260 eV on a coarser mesh, and by a remainder that is fitted to higher cutoffs in small cells, changes it by +0.56 eV. The numerical error is about ±0.09 eV, mostly from the basis.", "The remaining notes are on the crystal's structure and ground state.", "Learned potentials relaxed some other structures of this formula and put them higher, and DFT didn't calculate them, so one may still be lower."]}, "run_times": {"this_property": ["G₀W₀@r²SCAN quasiparticle energies with their ground state, 5 runs (23 atoms): from 9 s (1 k-point, 840 bands, 100 eV screening cutoff) to 86 s (16 k-points, 840 bands, 100 eV screening cutoff) on 4 vCPUs (Intel Xeon), summing to 2.8 min.", "G₀W₀@r²SCAN quasiparticle energies with their ground state (23 atoms, 1 k-point, 3,330 bands, 260 eV screening cutoff): 34 s on 16 vCPUs (AMD EPYC).", "r²SCAN single point with band energies (23 atoms, 3×3×3 k-mesh, bands at 1 k-point): 5 s on 4 vCPUs (AMD EPYC 9R45).", "Together these used 20 vCPU-minutes."]}}